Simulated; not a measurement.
{"formula": "Na2BaSi4", "space_group": "Ima2", "property": "effective masses", "method": {"name": "r²SCAN without spin–orbit coupling or phonons, as the bare bands' conductivity masses, averaged over each edge's carriers at 300 K", "program": "The DFT code and BoltzTraP2 26.3.1", "known_error": "In our tests against HSE06 with spin–orbit coupling, r²SCAN's mean masses were 8% off for the electrons of 12 semiconductors and 13% off for the holes of nine, which were mostly too light."}, "notes": ["A carrier's mass is the harmonic mean over directions.", "The distance to the next band is the least at one k-point, among the states within 0.1 eV of the edge.", "Coordinates of k are in the reciprocal axes of the conventional cell.", "The remaining notes are on the crystal's structure and ground state.", "The gap in r²SCAN is typically 20 to 30% too narrow, by our tests."], "values": {"electron_mass_mₑ": 0.88, "electron_masses_by_direction_mₑ": {"along a": 0.62, "along c": 0.78, "along b": 1.9}, "electron_density_of_states_mass_mₑ": 1.5, "effective_density_of_conduction_states_at_300_K_per_cm3": 4.8e+19, "conduction_bottom_at": "zone-boundary point k = (0, 0.5, 0.5)", "distance_to_the_next_conduction_band_eV": 0.13, "hole_mass_mₑ": 0.66, "hole_masses_by_direction_mₑ": {"along c": 0.4, "along b": 0.66, "along a": 1.9}, "hole_density_of_states_mass_mₑ": 0.88, "effective_density_of_valence_states_at_300_K_per_cm3": 2.1e+19, "valence_top_at": "Γ", "distance_to_the_next_valence_band_eV": 0.18}, "structure": {"cell": {"a": 9.521, "b": 18.062, "c": 8.566}, "sites": [["Na", "4a", 0, 0, 0], ["Na", "4b", 0.25, 0.1243, 0.1659], ["Na", "8c", 0.0331, 0.226, 0.5021], ["Ba", "4a", 0, 0, 0.4995], ["Ba", "4b", 0.25, 0.6669, 0.3312], ["Si", "4b", 0.25, 0.0273, 0.7777], ["Si", "4b", 0.25, 0.1187, 0.5752], ["Si", "4b", 0.25, 0.5468, 0.7246], ["Si", "4b", 0.25, 0.635, 0.9376], ["Si", "8c", 0.1214, 0.6596, 0.7043], ["Si", "8c", 0.1222, 0.1405, 0.8106]], "relaxed_in": "r²SCAN", "starting_structure": "a measured one from the Crystallography Open Database"}, "ground_state": {"method": "r²SCAN", "program": "dft", "energy_above_hull_meV_per_atom": 0, "magnetic_order": "none"}, "run_times": {"this_property": ["r²SCAN single point with band energies, 6 runs (28 atoms, 16 k-points): from 16 s (bands at 18 k-points) to 1.9 min (bands at 320 k-points) on 16 vCPUs (AMD EPYC), summing to 7.4 min.", "BoltzTraP2, band interpolation and Boltzmann transport (28 atoms, 8 bands, 407 irreducible k-points): 6 s on 4 vCPUs (Intel Xeon).", "Together these used 2.0 vCPU-hours."]}}